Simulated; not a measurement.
{"film": "amorphous In–Zn oxide (In:Zn = 2:1)", "defect": "one added H", "method": "Plane-wave PAW DFT in VASP 6.6.1, with the potentials In_d, Ga_d_GW, Zn, O and H, at 450 eV, in a periodic amorphous cell of about 72 metal atoms, made self-consistent at the one k-point (¼, ¼, ¼). Each run begins with a rough one in PBEsol, which in a charged cell gives a BRMIX warning, as it starts from neutral atoms. Every run is a single point at a structure that r²SCAN relaxed in our DFT code, in a cell that a learned potential had quenched. A defect's structure is a minimum from a search about one site. It needn't be the lowest there, nor its charge the stable one. The cell has one defect for about 100 O, and a uniform background cancels any charge. Its O are matched to the perfect film's by the least movement, which also names any vacant site, and a distance from the defect is from the nearest of that site and its H. r²SCAN and LAK are meta-GGAs, and HSE06 is a screened hybrid. A shift is a core electron's binding energy, as XPS sees it, less its element's mean in the perfect cell. An initial-state shift has no hole, and is that of the depth of r²SCAN's 1s level, for the metals too. A shift with the hole comes from the cost in total energy of taking an electron from one atom's O 1s, In 3d, Ga 2p or Zn 2p shell and out of the cell, while the valence electrons relax, without spin, and the atoms and the other core electrons are held. That cost less the 1s level's depth is set against its mean over eight O, or two atoms of that metal, drawn at random from the perfect cell, and the difference is added to the initial-state shift. A defect's cell is aligned with the perfect one on the levels of the half of the atoms that lie furthest from the defect. The atoms described are any hydroxyl's O, the nearest metal to any H on metal and, where electrons are trapped, the nearby metal or pair of metals whose spheres gain most s electrons in r²SCAN. Beside an H, those must also match the metals that hold the electrons in our DFT code. If that leaves no O or no metal, the most changed one is added, which is that within 4 Å whose 1s level the defect moves most, up or down. In, Ga and Zn count as bonded to O within 2.65, 2.35 and 2.5 Å, and to H within 2.45, 2.2 and 2.25, and H to O within 1.3.", "film's_making": "The film is modelled by 8 cubic, periodic and stoichiometric cells of 168 atoms, with no surface and no hydrogen of their own. A learned potential cooled each from a melt, at 30 K/ps from 1,900 to 700 K, at no pressure. Most compositions were cooled more slowly, but those like this one then tend to crystallise. r²SCAN relaxed the cells to zero pressure, though a cube keeps a shear stress of about 1 GPa, and aged them: it put a vacancy (neutral, and +2) or a proton at each O, or a hydride beside each metal atom, relaxed, undid that and relaxed again, and kept any form that was over 0.04 eV lower with no O–O or metal–metal bond. A wider search can still find lower ones. A sputtered or ALD film isn't made so, and its structure may differ.", "known_errors": "An initial-state shift can have the wrong sign beside a defect: in our first 450 or so defects, r²SCAN's hole added 0.4 to 1.0 eV at a hydroxyl, and took 0.3 to 1.0 eV from a metal with trapped electrons, 0.2 ± 0.1 from a hydride's metal and 0.1 ± 0.2 from an O beside a vacancy. Beside a charged defect that was alone, with no free carriers, the shifts would be roughly 0.2 eV higher for each positive charge and lower for each negative one, which can be 100% of them, and that isn't added. The few drawn atoms leave the zero of the shifts with a hole unsure by about 0.04 eV, or 8% of a shift of 0.5 eV. In five defects' cells, a cutoff of 600 eV or four k-points moved r²SCAN's shifts by at most 0.01 eV, or 2% of their mean size. Between gases, such shifts were within about 5% of those of PySCF with all electrons, though each metal had only two or three gases. No larger cell was tried, and no second code has repeated a film.", "lab_check": "Against hydroxyls' measured O 1s shifts in eight crystalline hydroxides and oxyhydroxides, r²SCAN's were 14% (0.16 eV) off on average, mostly too small, which passes our bar of 25%. LAK's and HSE06's were 12% off. In amorphous InGaZnO₄, ZnGa₂O₄ and ZnAl₂O₄, seven separations of O 1s from a metal's line, less the same in that metal's own oxide, were 92% (0.23 eV) off in r²SCAN, which misses that bar, though the sources themselves scatter by 0.1 to 0.3 eV. The shifts of metal–metal bonds in GaSe and InSe had the right sign and were 33% too small, but are too few for a test. No shift at a vacancy or a hydride was checked.", "series": "XPS shifts: added H atoms in amorphous In–Zn oxide (In:Zn = 2:1)", "cell": {"name": "cell 8, site 113, from a search of the whole cell", "atoms_with_no_defect": "In48 Zn24 O96", "side_Å": 13.08, "film's_density_g/cm³": 6.48}, "charge": "−1", "hydrogen_is": "a hydroxyl", "atoms_within_4_Å_of_the_defect_or_described_below,_by_their_numbers_in_this_cell,_xyz_in_Å": "H 168: 0.00 0.00 0.00; O 128: -0.82 0.52 0.12; O 132: 1.78 -0.65 -0.25; Zn 69: -2.23 -0.66 -0.63; In 44: -0.10 2.27 -1.01; Zn 51: 0.89 -2.32 -0.88; O 131: -1.15 -2.36 -0.62; In 40: 1.73 -1.20 1.77; O 87: -0.27 -1.45 2.52; In 16: 1.91 2.24 1.02; In 47: -1.02 0.40 2.99; O 144: 1.88 0.78 2.56; O 139: 0.52 1.54 -2.88; O 130: 0.73 -1.60 -2.81; O 119: -2.31 0.25 -2.40; O 164: -0.77 2.37 2.40; O 113: 1.22 -3.24 0.87; In 22: -0.60 -0.14 -3.54; In 15: -0.80 -3.30 1.55", "about_this_form": ["Unlike most, this form came from a search of the whole cell, and its H lies within 3.5 Å of the site.", "Its H is bonded as at charge +1, and metals nearby trap the two further electrons. Except in Ga-rich films with no In, such forms nearly always lie over their site's form at +1 in HSE06, even with the Fermi level at the conduction edge.", "The film doesn't go back once this defect is undone, so its changes include a lasting rearrangement."], "atoms": [{"line": "O 1s of atom 128", "is": "a hydroxyl's O", "neighbours_(and_how_many_O_each_metal_has)": "Zn at 1.98 Å (4 O), In at 2.21 Å (3 O); H at 0.980 Å", "from_the_defect_Å": 0.98, "in_the_perfect_film": "Zn at 1.96 Å (4 O), In at 2.07 Å (5 O), In at 2.18 Å (5 O)", "moved_from_there_Å": 0.27, "initial-state_shift_in_r²SCAN_eV": 0.43, "of_which_the_change_from_the_perfect_film_eV": 0.83, "shift_with_the_hole_eV": {"r²SCAN": 0.99, "LAK": 1.13, "HSE06": 0.96}}, {"line": "In 3d of atom 44", "is": "a metal with a share of the trapped electrons", "neighbours": "O at 2.10, 2.12 and 2.21 Å; nearest metal In at 2.85 Å", "from_the_defect_Å": 2.49, "in_the_perfect_film": "O at 2.07, 2.08, 2.10, 2.18 and 2.34 Å; nearest metal Zn at 3.04 Å", "moved_from_there_Å": 0.76, "s_electrons_gained_in_r²SCAN": 0.14, "initial-state_shift_in_r²SCAN_eV": 0.56, "of_which_the_change_from_the_perfect_film_eV": 0.5, "shift_with_the_hole_eV": {"r²SCAN": 0.02, "LAK": -0.01, "HSE06": 0.01}}, {"line": "In 3d of atom 16", "is": "a metal with a share of the trapped electrons", "neighbours": "O at 2.12, 2.12 and 2.18 Å; nearest metal In at 2.85 Å", "from_the_defect_Å": 3.11, "in_the_perfect_film": "O at 2.03, 2.08, 2.10 and 2.15 Å; nearest metal In at 3.07 Å", "moved_from_there_Å": 0.66, "s_electrons_gained_in_r²SCAN": 0.07, "initial-state_shift_in_r²SCAN_eV": 0.57, "of_which_the_change_from_the_perfect_film_eV": -0.08, "shift_with_the_hole_eV": {"r²SCAN": 0.02, "LAK": -0.01, "HSE06": -0.01}}], "other_atoms_within_4_Å": {"columns": "the atom (and its neighbours), its distance from the defect in Å, its initial-state shift in r²SCAN, and the change in that from the perfect film, in eV", "rows": ["O 132 (In2Zn, was In3Zn) 1.91 -0.41 -0.56", "Zn 69 (4 O) 2.41 0.07 0.16", "Zn 51 (5 O, was 4 O) 2.64 0.05 -0.19", "O 131 (In2Zn2) 2.70 -0.19 0.03", "In 40 (6 O) 2.75 -0.16 -0.20", "O 87 (In3) 2.92 -0.12 0.18", "In 47 (4 O, was 5 O) 3.18 -0.26 0.13", "O 144 (In3) 3.27 0.12 -0.31", "O 139 (In3) 3.31 -0.15 0.00", "O 130 (In2Zn2) 3.31 0.42 -0.04", "O 119 (In3Zn) 3.34 -0.09 0.00", "O 164 (In2Zn, was In2Zn2) 3.46 -0.19 -0.06", "O 113 (In3Zn) 3.57 -0.36 -0.10", "In 22 (5 O) 3.59 -0.21 -0.22", "In 15 (6 O) 3.73 -0.22 0.19"]}, "initial-state_shifts_in_r²SCAN_of_the_cell's_95_O_other_than_a_hydroxyl's": {"mean_change_from_the_perfect_film_of_the_9_within_4_Å_eV": -0.09, "greatest_eV": {"here": 0.76, "at_the_same_sites_in_the_perfect_film": 0.82}, "number_over_+0.8_eV": {"here": 0, "at_the_same_sites_in_the_perfect_film": 1}}, "rough_addition_to_the_shifts_beside_the_defect_if_it_were_alone,_with_no_background_or_free_carriers,_as_a_point_charge_in_the_film's_calculated_static_permittivity_eV": -0.18, "mean_seconds_for_one_hole_on_16_vCPUs,_with_the_last_two_starting_from_r²SCAN's_orbitals": {"the start in PBEsol": 331, "r²SCAN": 730, "LAK": 703, "HSE06": 2721}, "run_times": ["r²SCAN ground state, with core levels and field gradients, in VASP, 2 runs (168 to 169 atoms): 753 to 1,093 s each on 16 vCPUs (AMD EPYC).", "single points with a core hole in r²SCAN, then LAK, then HSE06, in VASP, 3 runs (169 atoms): 3,263 to 5,944 s each on 16 vCPUs (AMD EPYC).", "LAK ground state, with core levels and field gradients, in VASP (169 atoms): 1,076 s on 16 vCPUs (AMD EPYC).", "HSE06 ground state, with core levels and field gradients, in VASP (169 atoms): 3,268 s on 16 vCPUs (AMD EPYC)."]}